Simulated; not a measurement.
{"formula": "La2Ir3AuGe4", "space_group": "P-4m2", "property": "plasma frequency and Fermi velocity", "method": {"name": "r²SCAN", "program": "The DFT code and BoltzTraP2 26.3.1", "known_error": "In our tests on 28 metals, its plasma frequencies missed the measured ones by 13% in the median and were mostly too high, most of all in the magnets Fe and FeSn, at 1.7 and 2.6 times the measured."}, "notes": ["BoltzTraP2 interpolated the bands from 276 irreducible k-points. The sums over the Fermi surface are at 300 K, without spin–orbit coupling. The plasma frequency is Drude's, unscreened. All electrons are taken to have one mean free path λ, which isn't calculated. Correlations that make electrons heavier are left out."], "structure": {"cell": {"a": 4.368, "c": 10.111}, "sites": [["La", "2g", 0, 0.5, 0.2603], ["Ir", "1a", 0, 0, 0], ["Ir", "2g", 0, 0.5, 0.6216], ["Au", "1b", 0.5, 0.5, 0], ["Ge", "1c", 0.5, 0.5, 0.5], ["Ge", "1d", 0, 0, 0.5], ["Ge", "2g", 0, 0.5, 0.8625]], "relaxed_in": "r²SCAN", "starting_structure": "a calculated one from the Alexandria database"}, "values": {"plasma_frequency_eV": 4.0, "rms_fermi_velocity_1e5_m_per_s": 5.01, "resistivity_times_mean_free_path_1e-16_ohm_m2": 16.0, "lowest_plasma_frequency_eV": 1.84, "highest_plasma_frequency_eV": 4.72, "resistivity_times_mean_free_path_along_best_axis_1e-16_ohm_m2": 11.5, "resistivity_times_mean_free_path_along_worst_axis_1e-16_ohm_m2": 72.5}, "ground_state": {"method": "r²SCAN", "program": "dft", "energy_above_hull_meV_per_atom": 64, "magnetic_order": "none"}, "notes_on_the_results": {"notes": ["The plasma frequency is 4.72 eV in the ab plane and 1.84 along c, with a root mean square of 4.00. On their own k-mesh, these sums have 0.47 states per eV and atom at the Fermi level.", "The resistivity times λ is 11.5 × 10⁻¹⁶ Ω m² in the ab plane and 72.5 along c, with a harmonic mean of 16.0."]}, "run_times": {"this_property": ["r²SCAN single point with band energies (10 atoms, 256 k-points, bands at 50 k-points): 30 s on 4 vCPUs (AMD EPYC).", "r²SCAN single point with band energies, 4 runs (10 atoms, 256 k-points): from 14 s (bands at 126 k-points) to 36 s (bands at 320 k-points) on 16 vCPUs (AMD EPYC), summing to 1.7 min.", "BoltzTraP2, band interpolation and Boltzmann transport, 3 runs (10 atoms, 8 bands): from 3 s (50 irreducible k-points) to 4 s (276 irreducible k-points) on 4 vCPUs (Intel Xeon), summing to 11 s.", "Together these used 30 vCPU-minutes."]}}